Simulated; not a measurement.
{"formula": "Cu2MgGeSe4", "space_group": "I-42m", "property": "barrier to an ion's migration", "of": {"ion": "Cu", "charge": 1, "mechanism": "interstitial", "path": "the easiest that leads in all three directions"}, "method": {"name": "r²SCAN in a supercell, on paths from nudged elastic bands in the learned potential PET-MAD", "program": "The DFT code, with UPET 0.3.1 and ASE 3.30 for the paths", "known_error": "For insulators' own interstitials we have compared only four barriers with measurements, and plain r²SCAN was 0.2 to 0.4 eV too low for F in three fluorites, and 0.06 for Ag in AgBr."}, "notes": ["The barrier is the least energy, above the lowest form of one isolated interstitial, at which the hops that were found join into one network in three directions. The energy to make the interstitial, its binding to other defects, and zero-point motion are left out.", "The supercell has 64 atoms and repeats every 11.4 Å, with the crystal's lattice held. The interstitial is made by adding Cu⁺, against a uniform background charge, so no polaron goes with it.", "The limiting hop is that of DFT's path, and needn't be the one that sets the potential's own barrier.", "The search follows a limited number of forms and hops, and can miss a lower path.", "Fixed settings of the search for hops, unless a run says otherwise: BFGS relaxes the defect's forms to 0.015 eV/Å or for 150 steps, whichever comes first. Each hop is first relaxed halfway along, in up to 5 of the roomiest ways past the atoms in between. Only hops that may bear on a barrier, and a few more, get a band, by one of those ways. Another way gets one only if its middle lies below that band's top, so a lower way can be missed. A band starts with 5 to 9 images between its ends, and has springs of 1 eV/Å² and the improved tangent. FIRE moves it to 0.3 eV/Å or for 25 steps, and then, with its top image climbing and looser limits for the others, to 0.04 eV/Å or for 80 steps. A band that passes a resting place is split there. A top image that hasn't settled is then moved on its own, by BFGS. A hop is given up if its ends relax to other places, if over 0.12 eV/Å is left on its top image, or if an atom jumps over 2.2 Å between images. In a larger cell BFGS relaxes each form and saddle to 0.01 eV/Å or for 110 steps, with a saddle kept from moving along its unstable mode, or along its band if none is found. It counts as lost there if its fastest atom's distance to one of its 4 nearest neighbours changes by over 0.3 Å. Any band still running 120 minutes into the search is stopped, and so is any relaxation at 180 minutes.", "Fixed settings of the denser bands in PET-MAD: up to 12 hops that still have no saddle, and may decide the easiest path or the barrier that was asked for, get such bands from two starts, and keep the lower. Those have 7 to 35 images between their ends, whatever number the run has set, and springs of 5 eV/Å². FIRE moves them whole for up to 250 steps, and only then do their top images climb, by BFGS. They are given up 220 minutes into the search, and in this potential the search's other two limits on time are 180 minutes longer than usual.", "Fixed settings of DFT's correction of a hop: it takes up to 10 quasi-Newton steps, which start from the potential's force constants and move no atom over 0.2 Å. They end once the next is predicted to change the energy by under 0.02 eV, or 0.06 after the last that is allowed, and that change is added. A saddle whose first forces reach 0.15 eV/Å (rms) is also tested by a step off it, if any step is left.", "The remaining notes are on the crystal's structure and ground state.", "r²SCAN puts Cu's and Ag's filled d levels too high, so such a compound's gap is typically 0.6 to 1.1 eV too narrow, and can close."], "caution": "Some of these results are doubtful; see the notes after them.", "structure": {"cell": {"a": 5.72, "c": 11.06}, "sites": [["Cu", "4d", 0, 0.5, 0.25], ["Mg", "2a", 0, 0, 0], ["Ge", "2b", 0, 0, 0.5], ["Se", "8i", 0.2357, 0.2357, 0.3678]], "relaxed_in": "r²SCAN", "starting_structure": "a calculated one, made by putting other elements into a structure from the Materials Project or the Crystallography Open Database and relaxing it with the learned potential PET-OMat"}, "values": {"barrier_in_all_three_directions_eV": 0.39, "hops_calculated_in_DFT": [{"between": "form A and form D", "length_Å": 2.91, "direction": "along ⟨211⟩", "saddle_above_the_lowest_form_eV": 0.31}, {"between": "form D and form C", "atoms_move_by_Å": [1.02, 0.98], "saddle_above_the_lowest_form_eV": 0.32}, {"between": "form A and form C", "atoms_move_by_Å": [2.18, 0.98], "saddle_above_the_lowest_form_eV": 0.33}, {"between": "form D and form C", "atoms_move_by_Å": [1.66, 1.63], "saddle_above_the_lowest_form_eV": 0.39}, {"between": "form C and form C", "atoms_move_in_step": false, "atoms_move_by_Å": [2.15, 1.63, 0.98], "saddle_above_the_lowest_form_eV": 0.39}, {"between": "form A and form C", "atoms_move_by_Å": [2.21, 1.63], "saddle_above_the_lowest_form_eV": 0.4}], "energy_above_the_lowest_form_eV": {"form A": 0.0, "form D": 0.27, "form C": 0.31}, "neighbours_of_the_ion_that_moves_farthest": {"at_the_limiting_saddle": "3 Se at 2.40 to 2.55 Å, 1 Mg at 2.79 Å and 2 Cu at 2.37 to 2.63 Å", "nearest_other_atom_there": "Ge at 2.96 Å", "nearest_Se_there_had_they_not_moved": "2.41 to 2.58 Å"}, "by_the_learned_potential_alone": {"barrier_in_all_three_directions_without_size_correction_eV": 0.46, "energies_along_the_limiting_hop_without_size_correction_eV": [0.44, 0.47, 0.47, 0.5, 0.48, 0.45, 0.42], "limiting_hop_bows_by_Å": 0.6}}, "ground_state": {"method": "r²SCAN", "program": "dft", "energy_above_hull_meV_per_atom": 18, "magnetic_order": "none"}, "notes_on_the_results": {"notes": ["The potential's own figures, the hops' lengths and the neighbours at the saddle come from structures that the learned potential PET-MAD relaxed and DFT didn't. The potential was trained on r²SCAN, and has no notion of charge.", "As the potential relaxes it in this supercell, without DFT, the interstitial can rest in several forms. Form A is at (0.00, 0.50, 0.50), with 4 Se at 2.54 Å, 2 Mg at 2.95 Å, 2 Ge at 2.98 Å and 2 Cu at 2.63 Å. Form B, which is 0.40 eV higher, is at (0.50, 0.50, 0.25), with 4 Se at 2.44 to 2.52 Å, 1 Mg at 2.93 Å, 1 Ge at 3.02 Å and 4 Cu at 2.73 to 2.77 Å. Form C, which is 0.42 eV higher, is a pair of Cu atoms 2.38 Å apart, in place of one on a site of Cu. Form D, which is 0.43 eV higher, is at (0.33, 0.33, 0.18), with 3 Se at 2.39 to 2.43 Å, 1 Ge at 2.60 Å and 2 Cu at 2.41 Å.", "For the lowest interstitial, the limiting saddle, 1 of the other forms and 1 of the other saddles, DFT's energy is that of a structure which the potential relaxed and DFT didn't, since DFT's forces on it were already small.", "The barrier isn't corrected for the strain between the defect and its periodic copies, which is often worth 0.1 eV. The potential's correction, from a cell of 320 atoms (21.2 Å), wasn't applied, since not every form and saddle could be followed into that cell.", "On the potential's interstitial and saddle, r²SCAN found forces of 0.05 eV/Å (rms), for which the change from relaxing, under 0.02 eV, was only estimated.", "Of 17 candidate hops, the potential has a finished band for 15. The search dropped 2 of the 17 beforehand, for lying over about 5 eV halfway or for sliding to another resting place. With no correction for the cell's size, it has the limiting hop's top at 0.50 eV. The lowest hops that this calculation left to the potential are one from form D to form B, of 1.56 Å, with its top at 0.50 eV; one from form C to form C, in which 2 atoms move together, by 2.06 and 2.06 Å, at 0.53 eV; one from form D to form D, in which 2 atoms move together, by 2.26 and 2.26 Å, at 0.55 eV.", "The easiest path, which crosses the crystal in the ab plane, takes 0.31 eV, by a calculation that rests partly on structures which only the potential relaxed.", "In the supercell the potential has 0.46 eV for the saddle that limits its own easiest path, and on the same structures, with no atom moved, a second potential, PET-OMat, has 0.41 eV."]}, "run_times": {"this_property": ["The learned potential PET-MAD, relaxations and nudged elastic bands for an interstitial's hops, then single points of the smaller cell in PET-OMat (65 atoms, at least 15 paths, minima and saddles relaxed again with 321 atoms): 18 min on 16 vCPUs (Intel Xeon).", "The learned potential PET-MAD, finite-difference Hessian to precondition DFT's steps, 9 runs (65 atoms): 29 to 34 s each on 4 vCPUs (Intel Xeon), summing to 4.7 min.", "r²SCAN single point, 2 runs (65 atoms, 4 k-points, charged cell): 23 to 83 s each on 4 vCPUs.", "r²SCAN single point, 12 runs (65 atoms, 4 k-points, charged cell): 17 to 38 s each on 16 vCPUs (Intel Xeon), summing to 5.4 min.", "Together these used 6.8 vCPU-hours."]}}